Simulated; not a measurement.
{"formula": "Zn0.364Cd0.636S", "space_group": "F-43m", "property": "random alloy", "of": {"alloy": "Zn1-xCdxS", "x": 0.636}, "method": {"name": "r²SCAN on a special quasirandom cell of 110 atoms, at 0 K and without the entropy of mixing; the gap is HSE06's without spin–orbit coupling, self-consistent on one k-point, plus what a dense mesh adds in the end members, and with degenerate band edges averaged", "program": "The DFT code, and icet 4.0 for the arrangement", "known_error": "In our tests on 14 alloys of tetrahedral semiconductors, the gap (with spin–orbit coupling, where that was calculated) was on average 0.2 eV narrower than the measured one (mostly at low temperature); outside the nitrides the bowing was on average 0.1 eV off, and usually too small; and six alloys' interaction parameters lay on average 0.03 eV from those fitted to phase diagrams, usually above."}, "notes": ["The gap with spin–orbit coupling is HSE06's, less the 0.02 eV that the coupling takes from the end members' gaps in r²SCAN, in proportion.", "The distances are means over each shared site's 4 nearest atoms.", "The formation energy is relative to hcp Zn, hcp Cd and orthorhombic S₈.", "Our list of phases has no other structure of this formula, so none was compared."], "structure": {"cell": {"a": 5.695}, "sites": [[{"Zn": 0.364, "Cd": 0.636}, "4a", 0, 0, 0], ["S", "4c", 0.25, 0.25, 0.25]], "relaxed_in": "r²SCAN", "starting_structure": "one between the relaxed ZnS and CdS, both begun in the structure of ZnS, which is a measured one from the Crystallography Open Database"}, "values": {"band_gap_eV": 2.43, "band_gap_with_spin_orbit_eV": 2.41, "gap_type": "direct", "valence_top_at": "Γ", "conduction_bottom_at": "Γ", "bowing_at_this_x_eV": 0.61, "end_members_gaps_in_this_structure_eV": {"ZnS": 3.38, "CdS": 2.11}, "mixing_energy_meV_per_atom": 14.5, "interaction_parameter_eV_per_shared_site": 0.126, "formation_energy_eV_per_atom": -0.856, "density_g_per_cm3": 4.58, "volume_Å3_per_atom": 23.09, "volume_above_vegards_law_percent": -0.3, "mean_nearest_neighbour_distances_Å": {"Zn–S": 2.36, "Cd–S": 2.53}}, "ground_state": {"method": "r²SCAN", "program": "dft", "energy_above_hull_meV_per_atom": 15}, "notes_on_the_results": {"notes": ["The structure is the supercell's average, in ZnS's symmetry, and the atoms lie up to 0.29 Å from its sites. A learned potential took the relaxation's first steps, and DFT finished it."]}, "run_times": {"this_property": ["r²SCAN single point, 6 runs (2 atoms): from 1 s (9×9×9 k-mesh) to 9 s (440 k-points) on 4 vCPUs, summing to 27 s.", "r²SCAN relaxation, 2 runs (2 atoms, 6×6×6 k-mesh): 2 s (3 steps) and 3 s (4 steps) on 4 vCPUs.", "r²SCAN relaxation (110 atoms, 2×2×2 k-mesh, 3 steps): 8.5 min on 16 vCPUs (AMD EPYC).", "r²SCAN single point with band energies, 6 runs (2 atoms): from 1 s (6×6×6 k-mesh, bands at 2 k-points) to 4 s (55 k-points, bands at 2 k-points) on 4 vCPUs, summing to 12 s.", "r²SCAN single point with band energies (110 atoms, 1 k-point, bands at 1 k-point): 2.2 min on 16 vCPUs (AMD EPYC).", "The learned potential PET-MAD, first guess at the structure, which DFT may not use (2 atoms): 12 s on 4 vCPUs (Intel Xeon).", "The learned potential PET-MAD, relaxations of the shaken end members, with the choice of their supercell (110 atoms): 82 s on 4 vCPUs (AMD EPYC).", "HSE06 single point with band energies, 4 runs (2 atoms, bands at 2 k-points): from 10 s (6×6×6 k-mesh) to 14 s (55 k-points) on 16 vCPUs, summing to 47 s.", "icet and the learned potential PET-MAD, search for a special quasirandom structure, and its relaxation to start DFT from (110 atoms): 84 s on 4 vCPUs (AMD EPYC).", "r²SCAN+SOC single point with band energies, 2 runs (2 atoms, 55 k-points, bands at 2 k-points): 10 to 11 s each on 4 vCPUs (AMD EPYC).", "HSE06 single point with unfolded bands (110 atoms, 1 k-point, bands at 1 k-point): 11 min on 32 vCPUs (AMD EPYC).", "Together these used 8.9 vCPU-hours.", "Its runs, timed or not, include those on its pure end members."]}}